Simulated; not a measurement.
{"formula": "Cs2FeO4", "space_group": "Pnma", "property": "Bader charges", "method": {"name": "r²SCAN+U (U = 2.5 eV on Fe), with Bader's analysis of the density", "program": "our DFT code", "known_error": "In our tests on over 100 crystals, our DFT code's and VASP's mean charges of an element differed by 0.01 e in the median, and by about 0.3 e at most, in perchlorates, where our DFT code's match a calculation with all the electrons."}, "notes": ["A Bader charge is not an oxidation state: in a salt it's usually smaller, and in an alloy it also counts how the atoms share the space.", "Our own script averages the atoms' charges, and gives any maximum of the density on a bond between two like atoms of a non-metal or metalloid to those atoms.", "The remaining notes are on the crystal's structure and ground state.", "In our tests on oxides, the gap in r²SCAN with a U missed measured ones by 0.5 eV on average, and was about as often too wide as too narrow.", "r²SCAN+U can choose the wrong magnetic order, or give one to a crystal that really has none."], "caution": "The crystal's structure or ground state is in some doubt; see the notes after the results.", "structure": {"cell": {"a": 8.429, "b": 6.274, "c": 11.113}, "sites": [["Cs", "4c", 0.0152, 0.25, 0.1939], ["Cs", "4c", 0.3338, 0.25, 0.9087], ["Fe", "4c", 0.2625, 0.25, 0.5811], ["O", "4c", 0.2038, 0.25, 0.4397], ["O", "4c", 0.4564, 0.25, 0.5891], ["O", "8d", 0.1916, 0.036, 0.6473]], "relaxed_in": "r²SCAN+U (U = 2.5 eV on Fe)", "starting_structure": "a calculated one from the Materials Project"}, "values": {"mean_charges_e": {"Cs": 0.9, "Fe": 1.86, "O": -0.91}, "mean_basin_volumes_Å3": {"Cs": 34.2, "Fe": 7.5, "O": 17.7}}, "ground_state": {"method": "r²SCAN+U", "program": "our DFT code", "energy_above_hull_meV_per_atom": 45, "magnetic_order": "ferromagnetic", "kind_of_order_is_decided_in_this_method": false}, "notes_on_the_results": {"notes": ["The remaining notes are on the crystal's structure and ground state.", "The magnetic order is undecided, since the lowest states are too close to rank with confidence.", "The gap depends on the order: in r²SCAN+U and on the same k-points, another state, with opposed spins and no net moment, has a gap that is 0.14 eV wider."]}, "run_times": {"this_property": ["Our DFT code, r²SCAN+U single point with Bader charges (28 atoms, 96 k-points, spin-polarised): 79 s on 16 vCPUs (AMD EPYC)."]}}